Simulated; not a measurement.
{"formula": "ScNiCuAl", "space_group": "F-43m", "property": "optical response and colour of a metal", "method": {"name": "r²SCAN", "program": "dft", "known_error": "In our tests on 21 metals, its reflectance near 633 nm missed the measured one by 4 percentage points in the median, but by 19 to 28 in copper, TiN and AuAl₂, and in an earlier test by 38 in VN."}, "notes": ["The spectrum is that of independent particles, without local fields or spin–orbit coupling. The free electrons' damping isn't calculated, but taken as 0.1 eV. The transitions between bands are smeared by 0.1 eV, and their lifetimes, which would smooth peaks and dips, are left out.", "A reflectance is a flat surface's at normal incidence, and the colour is that of its mirror reflection in daylight. They and ε are means over polarisations. The film is free-standing and has that mean ε, and the sunlight is AM1.5G. The sphere is far smaller than the wavelength, and a value for a range is a mean over photon energy. The dip is the lowest clear local minimum from 390 to 750 nm, and its place is only rough.", "r²SCAN puts the filled d bands of Cu too high, so any transitions from them begin too low, in a true metal by some tenths of an eV.", "The lowest plasmon is taken as the first energy at which ε₁ rises through zero with an ε₂ under 2, or under 5 if that zero is sharp. The strongest peak of energy loss can lie far higher. Over 8 eV ε₁ often grazes zero, so the plasmon can be many eV wide, and another zero could have counted. Its energy hasn't been tested against measurement."], "values": {"unscreened_plasma_energy_of_free_electrons_eV": 4.98, "lowest_plasmon_eV": 15.05, "interband_onset_eV": null, "reflectance_percent": {"450 nm": 36, "550 nm": 49, "633 nm": 52, "650 nm": 54}, "permittivity_at_633_nm": {"ε1": -3.8, "ε2": 11}, "dip_in_reflectance": {"wavelength_nm": 410, "reflectance_percent": 34}, "interband_ε2": {"0.5 eV": 60, "0.75 eV": 34, "1 eV": 40, "1.25 eV": 28, "1.5 eV": 15, "2 eV": 11, "3 eV": 8.4, "5 eV": 9.9}, "plasmonic_quality_−ε1/ε2_at_633_nm": 0.33, "colour_CIELAB": {"L*": 75, "a*": 0, "b*": 13, "C*": 13}, "sunlight_absorbed_by_an_opaque_piece_percent": 40, "daylight_through_a_10_nm_film_percent": 39, "absorption_of_a_small_sphere_in_water_um2_per_um3": {"400 to 700 nm": 23, "700 to 1350 nm": 5.8}, "mean_interband_ε2_from_800_to_2500_nm": 35}, "structure": {"cell": {"a": 6.086}, "sites": [["Sc", "4a", 0, 0, 0], ["Ni", "4c", 0.25, 0.25, 0.25], ["Cu", "4d", 0.75, 0.75, 0.75], ["Al", "4b", 0.5, 0.5, 0.5]], "relaxed_in": "r²SCAN", "starting_structure": "a calculated one from the Open Quantum Materials Database"}, "ground_state": {"method": "r²SCAN", "program": "dft", "energy_above_hull_meV_per_atom": 20, "magnetic_order": "none"}, "notes_on_the_results": {"notes": ["The mean ε₁ first rises through zero at 2.55 eV, but with an ε₂ of 8.5 that is too damped to count as a plasmon. The lowest zero that is sharp, or has little loss, is the plasmon at 15.05 eV.", "Up to 8 eV, the mean ε₂ of the transitions between bands has local peaks of 14 at 4.5 eV and 8.5 at 6.2 eV. It is already over 1 at 0.3 eV, the lowest energy that is looked at, so no onset is given. A clear window, in which it stays under 1 just above the plasmon, is looked for only where the plasmon lies under 5 eV.", "Between 0.5 and 5 eV, a small sphere of it in water absorbs with its most prominent peak at 2.47 eV, where its cross-section for each volume is 28 μm² per μm³ and ε is −0.68 + 8.7i. By 5 eV that cross-section has risen further, to 54. The sphere's plasmon needs ε₁ near −3.5 and a small ε₂."]}, "run_times": {"this_property": ["r²SCAN single point with independent-particle optics (4 atoms, 1,024 k-points, 56 bands, k·p interpolation between the k-points): 26 s on 4 vCPUs (AMD EPYC)."]}}